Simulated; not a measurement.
{"formula": "Ag2CrF5", "space_group": "Immm", "property": "magnetic ground state among collinear orders", "method": {"name": "r²SCAN+U (U = 1 eV on Cr)", "program": "dft", "known_error": "On oxides and halides with a U in our tests, it told rightly whether a magnet has a net moment or is an antiferromagnet in 158 of 184, missed measured ordered moments by 0.3 μB on average, and gave an order to 10 of 11 that really have none. Its competing phases and elements may have used one too. Put on one zero, their energies agreed within 0.13 meV per atom in nine of ten, but about one magnetic run in fifty ended in another state."}, "notes": ["The moments are spins alone, and a site's is that within a sphere whose radius is about 0.4 of its atom's shortest bond.", "In our tests on five chlorides and bromides, the gap in r²SCAN with a U was up to 1.5 eV too narrow. We have tested no fluoride, whose gap may be several eV too narrow."], "caution": "Some of these results are doubtful; see the notes after them.", "structure": {"cell": {"a": 3.854, "b": 5.616, "c": 10.031}, "sites": [["Ag", "4i", 0, 0, 0.3532], ["Cr", "2a", 0, 0, 0], ["F", "2b", 0, 0.5, 0.5], ["F", "8l", 0, 0.2393, 0.1342]], "relaxed_in": "r²SCAN+U (U = 1 eV on Cr)", "starting_structure": "a calculated one from the Alexandria database"}, "values": {"magnetic_order": "antiferromagnetic", "kind_of_order_is_decided_in_this_method": true, "net_moment_μB_per_formula_unit": 0.0, "site_moments_μB": {"Cr": [2.4, -2.4]}, "list_of_orders": [{"order": "spins opposed in all of the Cr–Cr pairs at 3.85 Å, all at 5.62 Å and half at 6.07 Å", "energy_meV_per_magnetic_atom": -11.1}, {"order": "the ground state's order (spins opposed in all of the Cr–Cr pairs at 3.85 Å, none at 5.62 Å and half at 6.07 Å)", "energy_meV_per_magnetic_atom": -11.0}, {"order": "spins opposed in half of the Cr–Cr pairs at 3.85 Å, none at 5.62 Å and 1/4 at 6.07 Å", "energy_meV_per_magnetic_atom": -5.5}, {"order": "spins opposed in half of the Cr–Cr pairs at 3.85 Å, none at 5.62 Å and 3/4 at 6.07 Å", "energy_meV_per_magnetic_atom": -5.5}, {"order": "parallel spins", "energy_meV_per_magnetic_atom": 0}]}, "ground_state": {"method": "r²SCAN+U", "program": "dft", "energy_above_hull_meV_per_atom": 0}, "notes_on_the_results": {"notes": ["By their coarse meshes of k-points, the list's energies can be several meV off.", "The crystal's relaxation began in space group C2/c with 16 atoms in the primitive cell, and ended within 0.03 Å of the higher symmetry of space group Immm.", "Spins are opposed in all of the Cr–Cr pairs at 3.85 Å. The spins form alternating (1 0 −1) layers, 3.6 Å apart. The pairs that F bridges at over 140° are Cr–F–Cr at 3.85 Å (180°), all opposed.", "This is the lowest state found from nine collinear starts. The list's distances and energies, per Cr, are from rougher runs with fewer k-points, on the structure relaxed from parallel spins. With the two compared states relaxed and with the full k-points, this state lies 12.4 meV per Cr below parallel spins. The order that is lowest in the list has no final run to set against this one, so the pattern of the opposed spins is in doubt. The list leaves out further states, from −0.1 up."]}}